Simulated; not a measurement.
{"formula": "Eu2GeI6", "space_group": "P-31m", "property": "band gap", "method": {"name": "HSE06, without phonons or spin–orbit coupling, but for the values that name the coupling", "program": "our DFT code", "known_error": "In our tests on three rock-salt chalcogenides of divalent europium, HSE06's gap was 1 to 1.5 eV narrower than the measured one, and we have no test on its other compounds."}, "notes": ["The least direct gap is taken within one spin.", "With divalent europium this gap depends on the code: VASP's is usually about 0.3 eV narrower than our DFT code's.", "That is with the moments along c, and is only an estimate, since a magnet's band edges may be other states in the two methods.", "The remaining notes are on the crystal's structure and ground state.", "r²SCAN can make the volume of a compound of divalent Eu 5% too small.", "r²SCAN puts europium's filled 4f states too high, so the real gap may be much wider than r²SCAN's.", "r²SCAN+rVV10 can choose the wrong magnetic order, or give one to a crystal that really has none."], "caution": "The crystal's structure or ground state is in some doubt; see the notes after the results.", "values": {"band_gap_eV": 2.99, "gap_type": "indirect", "valence_top_at": "Γ", "conduction_bottom_at": "L", "least_direct_gap_eV": 3.09, "least_direct_gap_at": "L", "band_gap_with_spin_orbit_eV": 2.73}, "structure": {"cell": {"a": 7.82, "c": 6.978}, "sites": [["Eu", "2c", "1/3", "2/3", 0], ["Ge", "1a", 0, 0, 0], ["I", "6k", 0.314, 0, 0.2554]], "relaxed_in": "r²SCAN+rVV10", "starting_structure": "a guess, made by putting other elements into another crystal's structure, and relaxing or resizing it with learned potentials"}, "ground_state": {"method": "r²SCAN+rVV10", "program": "our DFT code", "energy_above_hull_meV_per_atom": 18, "band_gap_eV": 1.1, "band_gap_with_spin_orbit_eV": 0.84, "magnetic_order": "ferromagnetic", "kind_of_order_is_decided_in_this_method": false}, "notes_on_the_results": {"notes": ["Both edges belong to the majority spin.", "The gap with spin–orbit coupling is HSE06's, less the 0.26 eV that the coupling takes from the gap in r²SCAN+rVV10 on this structure.", "The remaining notes are on the crystal's structure and ground state.", "The magnetic order is undecided, since the lowest states are too close to rank with confidence."]}, "run_times": {"this_property": ["Our DFT code, HSE06 single point with band energies (9 atoms, 3×3×3 k-mesh, bands at 3 k-points, spin-polarised): 44 s on 16 vCPUs (Intel Xeon)."]}}